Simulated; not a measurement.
{"material": "amorphous Ti₀.₉Sc₀.₁O₁.₉₅ on monolayer WSe₂", "family": "amorphous insulators on monolayer channels", "design": {"channel": "WSe2", "host": "Ti", "guest": "Sc", "share": 0.1, "nitrogen": 0}, "what": "one periodic stack of amorphous Ti₀.₉Sc₀.₁O₁.₉₅ and monolayer WSe₂, with two interfaces", "formula": "Sc4Ti38W12H8O86Se24", "method": "A stack is periodic, with one perfect trigonal prismatic sheet of 12 formula units between the two faces of a film of the insulator. The film was melted and quenched alone by the learned potential PET-MAD, with every mass set to 25 u, and four hydrogens on each face, which extra anions balance (two H₂O in an oxide). Restraints kept it within 21 Å, the anions apart, and each hydrogen on an anion near its face. That potential, with D3's dispersion, laid the sheet on the film and set the stack's height. Then r²SCAN+rVV10 relaxed its atoms for up to about eight steps at Γ, and r²SCAN at one other k-point lined up the sheet and the film's middle by the potentials at their atoms. The insulator's edges are medians over 6 cells of the glass alone, which PET-MAD quenched and r²SCAN relaxed. They are from PBE0 with 1/ε∞ of exact exchange, in one snapshot of PET-MAD's zero-point and 300 K vibrations. The sheet is cut from the 2H crystal, as r²SCAN+rVV10 relaxes that. Its edges are the free sheet's in HSE06, each moved as spin–orbit coupling moves r²SCAN's. The code is our DFT code, but for the crystal, the spin–orbit shifts and the glass's ε∞, which are VASP's.", "check_against_measurements": {"summary": "This method failed its check, against 20 barriers for holes by photoemission on MoS₂ and WS₂ of one or more layers. A change of insulator was 1.31 eV off (root mean square), where 0.5 was allowed and predicting no change gives 1.28. The values were 1.0 eV off, and the worst, one each of TiO₂ and ZnO, 2.5 eV. Three changes of channel on silica were 0.95 eV off, against 0.57. Six conduction edges by internal photoemission were from 0.4 eV too low to 1.4 eV too high. These figures are from before hydrogen was tethered to the anions in the melt. The channel's gap, which the barrier for electrons subtracts, is unchecked, as are the density, the permittivity and the bonds.", "properties": {}}, "caveats": ["The barriers rest on the dipoles of the film's faces, which the potential and the assumed amount of hydrogen set, and the standard errors leave that out. The potential feels no long-range field, and nothing keeps a film unpolarised. So a stack's barriers are for the film's middle, between faces whose own can differ by 2 eV. An insulator that is grown on a sheet may meet it quite differently, and its screening of the sheet's gap isn't included.", "A stack has a gap if r²SCAN gives it over 0.3 eV at its one k-point. The others are averaged in, and the mean is unsound if they are the majority.", "By our own rule, a cell is partly crystallised if its cations' strongest Bragg peak is over half a perfect crystal's. Glassy ones have 0.15 to 0.4 of it, and some lie between.", "The hybrid's gaps of these glasses can miss those of real films by about 2 eV either way. Silica's is 9.9 eV against a measured 8.9 (Afanas'ev and Stesmans, 2000).", "The quick quench leaves defects in some films, such as molecules of water, or silicon with under four anions."], "this_stack": {"electron_barrier_ev": 0.041, "hole_barrier_ev": 2.965, "r2scan_gap_at_one_k_point_ev": 1.48}, "mean_of_all_stacks": {"electron_barrier_ev": -0.298, "hole_barrier_ev": 3.301, "percent_with_a_gap": 100.0}, "partly_crystallised": false, "strongest_bragg_peak_of_the_cations": 0.22, "closest_pair_across_without_hydrogen": {"atoms": "Se–O", "angstrom": 2.9}, "hydrogens_on_no_anion": 0, "quench_ps": 15.0, "structure_from_learned_potential": {"lattice_angstrom": [[11.424, 0.0, 0.0], [-5.712, 9.894, 0.0], [0.0, 0.0, 22.722]], "sites_fractional": [["W", 0.179, 0.674, 0.0657], ["Se", 0.8462, 0.3403, 0.9939], ["Se", 0.8478, 0.3411, 0.1395], ["W", 0.3456, 0.0066, 0.0662], ["Se", 0.0121, 0.6735, 0.9927], ["Se", 0.0136, 0.6745, 0.1395], ["W", 0.1792, 0.1732, 0.0664], ["Se", 0.8452, 0.8397, 0.9935], ["Se", 0.8472, 0.8408, 0.1405], ["W", 0.3463, 0.5058, 0.067], ["Se", 0.0129, 0.1727, 0.993], ["Se", 0.0138, 0.1741, 0.14], ["W", 0.5137, 0.8398, 0.067], ["Se", 0.1803, 0.5062, 0.9932], ["Se", 0.1784, 0.5077, 0.1383], ["W", 0.5133, 0.3412, 0.0668], ["Se", 0.1793, 0.0067, 0.9929], ["Se", 0.1794, 0.0069, 0.1391], ["W", 0.6802, 0.6736, 0.0678], ["Se", 0.3464, 0.3399, 0.9934], ["Se", 0.3459, 0.339, 0.1397], ["W", 0.8472, 0.007, 0.0669], ["Se", 0.5132, 0.6712, 0.9949], ["Se", 0.5124, 0.6728, 0.1405], ["W", 0.6805, 0.174, 0.0672], ["Se", 0.3474, 0.8404, 0.9932], ["Se", 0.3454, 0.8395, 0.1389], ["W", 0.8467, 0.5079, 0.0668], ["Se", 0.5136, 0.1741, 0.9939], ["Se", 0.5127, 0.1741, 0.1392], ["W", 0.0125, 0.8402, 0.0663], ["Se", 0.6797, 0.5081, 0.9941], ["Se", 0.68, 0.5066, 0.1406], ["W", 0.0129, 0.3393, 0.0662], ["Se", 0.681, 0.0082, 0.9944], ["Se", 0.6805, 0.0069, 0.1398], ["Ti", 0.048, 0.7694, 0.314], ["O", 0.5556, 0.8246, 0.8856], ["O", 0.6658, 0.0174, 0.7369], ["Ti", 0.6498, 0.3582, 0.4343], ["O", 0.4507, 0.1692, 0.3129], ["O", 0.8192, 0.5216, 0.399], ["O", 0.3294, 0.4103, 0.593], ["O", 0.7106, 0.6926, 0.3164], ["Ti", 0.6437, 0.2593, 0.8059], ["Ti", 0.4918, 0.0297, 0.5076], ["O", 0.9697, 0.3783, 0.3503], ["Ti", 0.6926, 0.3455, 0.5642], ["O", 0.3066, 0.2523, 0.4661], ["O", 0.3225, 0.9762, 0.7662], ["O", 0.9485, 0.5952, 0.2883], ["Ti", 0.8601, 0.1494, 0.7557], ["O", 0.3855, 0.8687, 0.5587], ["Ti", 0.0505, 0.355, 0.6612], ["O", 0.4331, 0.5372, 0.7444], ["O", 0.1676, 0.8473, 0.6203], ["O", 0.9631, 0.8655, 0.3242], ["Ti", 0.485, 0.8693, 0.3147], ["Ti", 0.4253, 0.544, 0.6533], ["Ti", 0.3791, 0.2864, 0.6088], ["O", 0.0435, 0.0625, 0.4673], ["O", 0.9911, 0.4737, 0.6744], ["O", 0.6783, 0.2647, 0.6456], ["Ti", 0.6719, 0.8411, 0.7107], ["O", 0.7894, 0.9082, 0.4003], ["Ti", 0.2425, 0.7443, 0.4069], ["Ti", 0.2356, 0.4024, 0.7639], ["Ti", 0.5107, 0.8342, 0.5975], ["Ti", 0.9855, 0.9809, 0.3882], ["O", 0.9417, 0.787, 0.8142], ["O", 0.5204, 0.3788, 0.4057], ["O", 0.7867, 0.2793, 0.7588], ["O", 0.5889, 0.0943, 0.8394], ["O", 0.0434, 0.2876, 0.7467], ["Ti", 0.1904, 0.7885, 0.5391], ["Ti", 0.2677, 0.0688, 0.3149], ["O", 0.8162, 0.0785, 0.8276], ["O", 0.2119, 0.715, 0.7142], ["Sc", 0.2267, 0.5191, 0.5344], ["O", 0.4375, 0.8165, 0.7915], ["O", 0.6976, 0.9383, 0.6348], ["O", 0.2007, 0.9021, 0.2776], ["O", 0.476, 0.9573, 0.6649], ["O", 0.2256, 0.3734, 0.3792], ["O", 0.0892, 0.1445, 0.6401], ["O", 0.2674, 0.5029, 0.8266], ["O", 0.4626, 0.556, 0.3609], ["O", 0.7336, 0.4709, 0.5013], ["O", 0.6132, 0.0605, 0.5724], ["Ti", 0.6134, 0.1789, 0.3062], ["Ti", 0.2865, 0.1068, 0.7409], ["Ti", 0.1465, 0.0058, 0.6231], ["Ti", 0.3177, 0.5451, 0.3212], ["O", 0.7736, 0.5062, 0.6128], ["O", 0.684, 0.4501, 0.7562], ["O", 0.694, 0.2702, 0.3764], ["O", 0.0888, 0.7438, 0.3882], ["O", 0.5351, 0.5093, 0.835], ["O", 0.0112, 0.6706, 0.5063], ["Ti", 0.0355, 0.2922, 0.3946], ["O", 0.8585, 0.1682, 0.4409], ["O", 0.5772, 0.2152, 0.491], ["O", 0.9323, 0.8897, 0.6176], ["O", 0.6535, 0.8061, 0.7895], ["O", 0.8969, 0.0621, 0.5506], ["Ti", 0.9307, 0.9127, 0.5217], ["Ti", 0.7123, 0.0163, 0.4047], ["Ti", 0.2156, 0.0749, 0.4784], ["O", 0.803, 0.7218, 0.5393], ["O", 0.4959, 0.7386, 0.6758], ["O", 0.2315, 0.4643, 0.683], ["Ti", 0.91, 0.0453, 0.6351], ["Ti", 0.7855, 0.6737, 0.6201], ["Ti", 0.378, 0.411, 0.425], ["O", 0.404, 0.6467, 0.5809], ["O", 0.9244, 0.8217, 0.4473], ["O", 0.3687, 0.8873, 0.3603], ["O", 0.6675, 0.0475, 0.3305], ["O", 0.0811, 0.3661, 0.4729], ["O", 0.0903, 0.9198, 0.5367], ["Sc", 0.8006, 0.4349, 0.6945], ["O", 0.8282, 0.3036, 0.5404], ["O", 0.2427, 0.6873, 0.4821], ["Ti", 0.3712, 0.8666, 0.7316], ["O", 0.8728, 0.988, 0.7202], ["O", 0.6463, 0.6422, 0.4524], ["O", 0.5987, 0.608, 0.6032], ["O", 0.5529, 0.8166, 0.377], ["O", 0.1158, 0.9784, 0.7132], ["O", 0.4054, 0.706, 0.2776], ["O", 0.3295, 0.1333, 0.6641], ["Sc", 0.466, 0.652, 0.8207], ["O", 0.3922, 0.5284, 0.4838], ["O", 0.5251, 0.3288, 0.5701], ["O", 0.238, 0.4139, 0.2637], ["O", 0.5112, 0.0059, 0.2535], ["O", 0.2602, 0.13, 0.5638], ["O", 0.2853, 0.2705, 0.7684], ["Ti", 0.8675, 0.6435, 0.4681], ["Ti", 0.656, 0.0925, 0.6503], ["O", 0.9342, 0.6751, 0.6824], ["O", 0.1869, 0.0381, 0.3888], ["Ti", 0.5087, 0.4111, 0.7586], ["O", 0.4734, 0.4046, 0.6762], ["O", 0.6111, 0.8197, 0.5312], ["Ti", 0.9339, 0.2403, 0.5197], ["O", 0.154, 0.6338, 0.5866], ["O", 0.7394, 0.3276, 0.2702], ["Ti", 0.8546, 0.4387, 0.3322], ["O", 0.3032, 0.9619, 0.4815], ["O", 0.5731, 0.9872, 0.4536], ["O", 0.2246, 0.6061, 0.3647], ["O", 0.8682, 0.186, 0.6615], ["O", 0.6994, 0.3729, 0.8696], ["O", 0.0679, 0.3524, 0.5818], ["O", 0.9992, 0.1332, 0.3578], ["O", 0.7387, 0.7261, 0.6931], ["Ti", 0.6276, 0.9591, 0.8215], ["Ti", 0.0927, 0.6717, 0.657], ["Ti", 0.5646, 0.6491, 0.5255], ["O", 0.2133, 0.1612, 0.2712], ["Ti", 0.635, 0.7117, 0.3817], ["O", 0.477, 0.2329, 0.7768], ["Sc", 0.9306, 0.8292, 0.7358], ["H", 0.806, 0.7608, 0.3101], ["H", 0.2172, 0.4387, 0.226], ["H", 0.215, 0.2479, 0.2719], ["H", 0.4257, 0.9875, 0.2371], ["H", 0.4906, 0.8352, 0.9089], ["H", 0.6056, 0.5087, 0.8583], ["H", 0.7188, 0.3412, 0.9057], ["H", 0.9482, 0.7334, 0.8446]]}, "structure_after_r2scan": {"lattice_angstrom": [[11.424, 0.0, 0.0], [-5.712, 9.894, 0.0], [0.0, 0.0, 22.722]], "sites_fractional": [["W", 0.1946, 0.684, 0.0656], ["Se", 0.8616, 0.3505, 0.993], ["Se", 0.8638, 0.3512, 0.1399], ["W", 0.3626, 0.0182, 0.0663], ["Se", 0.0283, 0.6843, 0.9924], ["Se", 0.0297, 0.6849, 0.14], ["W", 0.196, 0.1842, 0.0664], ["Se", 0.8618, 0.8506, 0.9934], ["Se", 0.8645, 0.8523, 0.1408], ["W", 0.3623, 0.5159, 0.0674], ["Se", 0.0292, 0.1834, 0.9925], ["Se", 0.0299, 0.1849, 0.1401], ["W", 0.5302, 0.8506, 0.067], ["Se", 0.1969, 0.5171, 0.9927], ["Se", 0.1941, 0.5179, 0.1386], ["W", 0.5296, 0.3515, 0.0669], ["Se", 0.196, 0.0178, 0.9926], ["Se", 0.196, 0.0178, 0.1398], ["W", 0.6972, 0.6842, 0.0681], ["Se", 0.3631, 0.3509, 0.993], ["Se", 0.3625, 0.3494, 0.1406], ["W", 0.8632, 0.0181, 0.0667], ["Se", 0.5297, 0.6809, 0.9954], ["Se", 0.5293, 0.6834, 0.1411], ["W", 0.6958, 0.1843, 0.067], ["Se", 0.3633, 0.8513, 0.9932], ["Se", 0.3608, 0.8492, 0.1389], ["W", 0.8629, 0.518, 0.0667], ["Se", 0.5293, 0.1848, 0.9933], ["Se", 0.529, 0.1849, 0.1401], ["W", 0.0296, 0.8512, 0.0664], ["Se", 0.6959, 0.519, 0.9938], ["Se", 0.6969, 0.517, 0.1412], ["W", 0.0288, 0.35, 0.0657], ["Se", 0.6965, 0.0184, 0.9935], ["Se", 0.6968, 0.0177, 0.1405], ["Ti", 0.0451, 0.7659, 0.3121], ["O", 0.5502, 0.8151, 0.8844], ["O", 0.6606, 0.0147, 0.738], ["Ti", 0.6492, 0.3574, 0.4336], ["O", 0.4435, 0.1653, 0.3147], ["O", 0.8171, 0.5175, 0.4], ["O", 0.3205, 0.4102, 0.59], ["O", 0.7121, 0.6824, 0.322], ["Ti", 0.6269, 0.2387, 0.8116], ["Ti", 0.4919, 0.0269, 0.5069], ["O", 0.9627, 0.371, 0.3485], ["Ti", 0.6805, 0.333, 0.5634], ["O", 0.313, 0.2522, 0.4685], ["O", 0.3166, 0.9795, 0.7674], ["O", 0.9439, 0.5902, 0.2881], ["Ti", 0.8568, 0.1498, 0.7578], ["O", 0.3824, 0.8639, 0.5562], ["Ti", 0.0488, 0.3434, 0.6591], ["O", 0.4306, 0.5383, 0.744], ["O", 0.1791, 0.8484, 0.621], ["O", 0.963, 0.8647, 0.3247], ["Ti", 0.4837, 0.8659, 0.3132], ["Ti", 0.4139, 0.5402, 0.653], ["Ti", 0.3667, 0.2833, 0.6068], ["O", 0.0423, 0.0583, 0.469], ["O", 0.9835, 0.4688, 0.6754], ["O", 0.6617, 0.2543, 0.6469], ["Ti", 0.6698, 0.8413, 0.7102], ["O", 0.7861, 0.903, 0.4016], ["Ti", 0.2378, 0.7327, 0.4038], ["Ti", 0.2287, 0.4, 0.7648], ["Ti", 0.5087, 0.8345, 0.5972], ["Ti", 0.9813, 0.9742, 0.3898], ["O", 0.9399, 0.7862, 0.8093], ["O", 0.521, 0.3802, 0.4053], ["O", 0.7707, 0.2725, 0.7631], ["O", 0.5686, 0.074, 0.843], ["O", 0.0359, 0.2915, 0.7528], ["Ti", 0.1888, 0.7869, 0.5375], ["Ti", 0.2609, 0.0653, 0.3146], ["O", 0.8083, 0.0753, 0.829], ["O", 0.2034, 0.7088, 0.7151], ["Sc", 0.2176, 0.5168, 0.5325], ["O", 0.433, 0.8107, 0.7884], ["O", 0.6966, 0.9431, 0.6353], ["O", 0.2004, 0.8988, 0.2781], ["O", 0.4665, 0.9461, 0.6669], ["O", 0.2232, 0.3635, 0.3787], ["O", 0.0755, 0.1877, 0.6509], ["O", 0.2642, 0.5017, 0.827], ["O", 0.46, 0.5552, 0.3626], ["O", 0.7297, 0.4668, 0.503], ["O", 0.6043, 0.0556, 0.5742], ["Ti", 0.6064, 0.1747, 0.3055], ["Ti", 0.2858, 0.1115, 0.7399], ["Ti", 0.1523, 0.992, 0.6242], ["Ti", 0.3182, 0.5417, 0.3191], ["O", 0.7616, 0.4906, 0.615], ["O", 0.684, 0.473, 0.747], ["O", 0.6886, 0.266, 0.3758], ["O", 0.0898, 0.7433, 0.3859], ["O", 0.5292, 0.5045, 0.8346], ["O", 0.0139, 0.6643, 0.5013], ["Ti", 0.0326, 0.2889, 0.3931], ["O", 0.855, 0.1659, 0.4403], ["O", 0.578, 0.2125, 0.49], ["O", 0.9539, 0.917, 0.6178], ["O", 0.6495, 0.8023, 0.7883], ["O", 0.9001, 0.0685, 0.552], ["Ti", 0.9399, 0.9135, 0.525], ["Ti", 0.7101, 0.0132, 0.4031], ["Ti", 0.217, 0.0753, 0.477], ["O", 0.8243, 0.723, 0.5456], ["O", 0.499, 0.7339, 0.6725], ["O", 0.227, 0.4645, 0.6841], ["Ti", 0.9083, 0.0545, 0.6368], ["Ti", 0.7745, 0.6556, 0.6199], ["Ti", 0.3746, 0.4082, 0.4241], ["O", 0.3956, 0.6448, 0.5801], ["O", 0.9191, 0.8166, 0.4491], ["O", 0.3665, 0.8786, 0.3604], ["O", 0.664, 0.0451, 0.3295], ["O", 0.0766, 0.3636, 0.471], ["O", 0.0953, 0.9073, 0.5346], ["Sc", 0.7905, 0.418, 0.6966], ["O", 0.8179, 0.2943, 0.5412], ["O", 0.2438, 0.688, 0.4804], ["Ti", 0.3586, 0.8627, 0.7331], ["O", 0.8695, 0.9897, 0.721], ["O", 0.64, 0.6399, 0.4578], ["O", 0.591, 0.5973, 0.5992], ["O", 0.5544, 0.8146, 0.3753], ["O", 0.1146, 0.9866, 0.7102], ["O", 0.4048, 0.7012, 0.2768], ["O", 0.33, 0.1323, 0.6625], ["Sc", 0.4614, 0.6469, 0.8217], ["O", 0.3796, 0.525, 0.4816], ["O", 0.51, 0.3124, 0.5686], ["O", 0.2355, 0.4066, 0.2635], ["O", 0.5036, 0.0021, 0.2538], ["O", 0.227, 0.1301, 0.5672], ["O", 0.2804, 0.269, 0.7681], ["Ti", 0.8653, 0.6378, 0.4691], ["Ti", 0.6471, 0.0872, 0.6537], ["O", 0.937, 0.6832, 0.6756], ["O", 0.1844, 0.0365, 0.3903], ["Ti", 0.5107, 0.4176, 0.7565], ["O", 0.4569, 0.3994, 0.6742], ["O", 0.6089, 0.8173, 0.534], ["Ti", 0.9282, 0.2372, 0.518], ["O", 0.1475, 0.6315, 0.5852], ["O", 0.7336, 0.3231, 0.2697], ["Ti", 0.8488, 0.4335, 0.3309], ["O", 0.3091, 0.9715, 0.4825], ["O", 0.5732, 0.9825, 0.453], ["O", 0.2153, 0.5908, 0.3631], ["O", 0.8547, 0.1882, 0.6658], ["O", 0.6823, 0.3631, 0.8705], ["O", 0.0589, 0.3593, 0.58], ["O", 0.9918, 0.126, 0.3596], ["O", 0.7413, 0.7325, 0.6889], ["Ti", 0.6214, 0.951, 0.8223], ["Ti", 0.0831, 0.6569, 0.6571], ["Ti", 0.5449, 0.6409, 0.5263], ["O", 0.2039, 0.1553, 0.2715], ["Ti", 0.6352, 0.7096, 0.385], ["O", 0.4827, 0.2388, 0.7734], ["Sc", 0.9298, 0.8323, 0.7318], ["H", 0.8046, 0.7551, 0.3131], ["H", 0.2145, 0.4318, 0.2259], ["H", 0.2122, 0.2454, 0.2696], ["H", 0.4158, 0.981, 0.2386], ["H", 0.4898, 0.8264, 0.9109], ["H", 0.5935, 0.4967, 0.8595], ["H", 0.75, 0.3746, 0.8993], ["H", 0.9135, 0.7364, 0.8454]]}, "definitions": "The barrier for holes is the channel's valence edge less the insulator's, and that for electrons is the insulator's conduction edge less the channel's. By our own rule, the glass's valence edge passes over one filled level for every 20 anions, which in oxides usually puts it 0.2 to 0.7 eV under the highest, and with nitrogen can put it further. Its conduction edge passes over up to as many empty levels that are spread over fewer than ten atoms.", "run_times": ["r²SCAN and HSE06 on the channel in our DFT code, 2 runs (3 to 12 atoms): 24 to 45 s each on 16 vCPUs (AMD EPYC, Intel Xeon).", "melt, quench and vibrations of the glass with PET-MAD, 6 runs (106 atoms): 1,578 to 1,669 s each on 4 vCPUs (AMD EPYC).", "r²SCAN relaxation of the glass in our DFT code, 6 runs (106 atoms): 140 to 824 s each on 16 vCPUs (AMD EPYC, Intel Xeon).", "levels of the glass in our DFT code, once with HSE06 and twice with dielectric-dependent PBE0, 6 runs (106 atoms): 296 to 1,146 s each on 16 vCPUs (AMD EPYC, Intel Xeon).", "melt and quench of the film with PET-MAD, 16 runs (136 atoms): 1,655 to 2,268 s each on 4 vCPUs (AMD EPYC).", "relaxation of the sheet on the film with PET-MAD and D3, 16 runs (172 atoms): 374 to 688 s each on 4 vCPUs (AMD EPYC, Intel Xeon).", "r²SCAN+rVV10 relaxation of the stack in our DFT code, 16 runs (172 atoms): 77 to 213 s each on 16 vCPUs (AMD EPYC, Intel Xeon)."]}